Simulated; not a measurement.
{"formula": "TiNiAs2", "space_group": "Pnma", "property": "relaxed structure and formation energy", "method": {"name": "r²SCAN", "program": "dft", "known_error": "On compounds other than oxides and halides in our tests, it missed measured formation enthalpies by 0.06 eV per atom and volumes by 1.6% on average. Its competing phases and elements may have used any of our builds. Put on one zero, their energies agreed within 0.13 meV per atom in nine of ten, but about one magnetic run in fifty ended in another state."}, "notes": ["A learned potential took the relaxation's first steps, and DFT finished it. No distortion of lower symmetry was looked for, except any that an order of spins or orbitals brings, so the crystal may be unstable against one.", "The hull is built from a list of measured and predicted phases of these elements, in the same method. Most of those were relaxed by a learned potential and then loosely by DFT, which in a few left the potential's cell as it was.", "In our tests the cohesive energies of 22 transition metals missed by 0.4 eV per atom on average, and a compound carries its elements' errors in proportion.", "The states at the Fermi level are averaged over about 0.1 eV.", "A label such as As1 counts that element's sites, in the structure's order.", "The formation energy is relative to ω-Ti (lower in r²SCAN than its usual form), ferromagnetic fcc Ni and black As (not its usual form).", "Our list of phases has no other structure of this formula, so none was compared."], "values": {"formation_energy_eV_per_atom": -0.65, "energy_above_hull_meV_per_atom": 41, "cohesive_energy_eV_per_atom": 4.42, "band_gap_eV": 0.0, "states_at_fermi_level_per_eV_per_atom": 0.49, "unenhanced_sommerfeld_coefficient_mJ_per_K2_per_mol_of_atoms": 1.17, "density_g_per_cm3": 7.07, "volume_Å3_per_atom": 15.06, "magnetic_order": "none", "dimensions_of_bonding": 3, "is_polar": false, "nearest_neighbours_Å": {"Ni–As": 2.37, "Ti–As": 2.57}, "neighbours": {"Ti": "7 As at 2.57 to 2.81 Å, 3 Ni (1 at 2.88, 1 at 2.93 and 1 at 3.05 Å) and 4 Ti (2 at 3.42 and 2 at 3.49 Å)", "Ni": "5 As (2 at 2.37, 1 at 2.38 and 2 at 2.43 Å), 3 Ti (1 at 2.88, 1 at 2.93 and 1 at 3.05 Å) and 2 Ni at 2.88 Å [NiAs₅ square pyramid]", "As1": "2 Ni at 2.37 Å and 4 Ti (2 at 2.57 and 2 at 2.60 Å)", "As2": "3 Ni (1 at 2.38 and 2 at 2.43 Å) and 3 Ti (2 at 2.66 and 1 at 2.81 Å)"}, "lowest_mixture_of_other_formulas": [{"formula": "Ti3Ni4As4", "space_group": "Pm", "share_of_atoms": 0.393, "formation_energy_eV_per_atom": -0.76, "structure_is_from": "OQMD"}, {"formula": "NiAs2", "space_group": "Pnnm", "share_of_atoms": 0.321, "formation_energy_eV_per_atom": -0.28, "structure_is_from": "the Materials Project"}, {"formula": "TiAs", "space_group": "P6_3/mmc", "share_of_atoms": 0.286, "formation_energy_eV_per_atom": -1.06, "structure_is_from": "the Materials Project"}], "energy_above_that_mixture_meV_per_atom": 41}, "structure": {"cell": {"a": 5.458, "b": 3.487, "c": 12.66}, "sites": [["Ti", "4c", 0.0114, 0.25, 0.1688], ["Ni", "4c", 0.0162, 0.25, 0.4095], ["As", "4c", 0.1488, 0.25, 0.6958], ["As", "4c", 0.1992, 0.25, 0.9618]], "relaxed_in": "r²SCAN", "before_relaxation": {"source": "a calculated one from the Alexandria database", "space_group": "Pnma", "cell": {"a": 5.489, "b": 3.525, "c": 12.65}, "sites": [["Ti", "4c", 0.012, 0.25, 0.1701], ["Ni", "4c", 0.0159, 0.25, 0.4108], ["As", "4c", 0.1497, 0.25, 0.696], ["As", "4c", 0.1943, 0.25, 0.9615]]}}, "notes_on_the_results": {"notes": ["Through its 7 As, Ti shares faces with 2 Ti and 1 Ni, edges with 4 Ti and 2 Ni, and corners with 4 Ti and 10 Ni. Through its 5 As, Ni shares a face with 1 Ti, edges with 2 Ti and 4 Ni, and corners with 10 Ti.", "The relaxed crystal is itself among the listed phases, one from Alexandria.", "No lower state came from starting with parallel or opposed spins. The first, coarse run had moments, which died in the relaxation."]}, "run_times": {"relaxation_and_ground_state": ["The learned potential PET-OMat, first guess at the structure, which DFT may not use (16 atoms): 13 s on 4 vCPUs (AMD EPYC).", "r²SCAN single point, 12 runs: from 15 s (16 atoms, 140 k-points, light settings) to 2.3 min (32 atoms, 80 k-points, spin-polarised, light settings) on 4 vCPUs, summing to 11 min.", "r²SCAN relaxation (16 atoms, 160 k-points, spin-polarised, 7 steps): 45 s on 16 vCPUs (AMD EPYC).", "r²SCAN relaxation (16 atoms, 160 k-points, spin-polarised, 7 steps): 5 s on one H100 GPU.", "r²SCAN single point with band energies (16 atoms, 216 k-points, bands at 183 k-points): 16 s on 16 vCPUs (AMD EPYC).", "Together these used 62 vCPU-minutes and 5 s of an H100."]}}